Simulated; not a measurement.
{"fragment": "CH3N(C)CH", "formula": "C3H4N", "face": "Rh(111)", "about": "Part of a network of reactions for the thermal atomic layer deposition of Rh on itself. The slab was cut from the crystal at rev-vdW-DF2's lattice (a = 3.811 Å), and is 6.6 Å thick, with its lowest 50% of atoms held. In rev-vdW-DF2's tests of this slab with Cl, CO and an adatom, a finer k-mesh than the energies' moved an energy of adsorption by up to 0.01 eV (0.6%), a wider cell (where the site was the same) by 0.04 eV (2.1%), and more held layers by 0.06 eV (3.0%), where the percentages are of those energies' mean size. The clean slab has no moment in rev-vdW-DF2, but r²SCAN+rVV10 has a magnetic state that is 3 meV an atom lower, which isn't used.", "method": "Plane-wave PAW DFT. rev-vdW-DF2 made the structures and vibrations, from starts that learned potentials proposed, and r²SCAN+rVV10, optB88-vdW and RPBE are single points on those structures. optB88-vdW is close kin to rev-vdW-DF2, so their agreement shows little, and RPBE has no dispersion, so it binds large fragments too weakly. A star marks what is adsorbed. Each fragment is alone in its cell on a clean face, where a film that grows is crowded and rough. Energies are electronic, with no zero-point energy unless they say so. The slab is Rh64, with its lowest 32 atoms held, in a cell of 1.01 nm² by 25 Å, with a dipole correction. Its k-mesh is 2×2 shifted for structures and 3×3 shifted for energies, which are extrapolated from a Gaussian smearing of 0.2 eV. Each energy had a search for lower electronic states. rev-vdW-DF2's also tested for a magnet, and the other methods have spin only where it found one. Free molecules and solids were relaxed in rev-vdW-DF2 too, in cells and meshes of their own, and each method has one cutoff for them and the slab. Atoms count as bonded within 1.22 times the sum of their covalent radii plus 0.1 Å, and hollows of different stacking aren't told apart. Wavenumbers are with the slab held still, so by the reduced mass the stretch of a bond to one of its atoms is too low, by up to about half where that atom is much the lighter.", "search": "The learned potential PET-MAD relaxed 112 starts, which were made by docking it at random sites. It then tried 64 changes to the lowest. Another learned potential relaxed 144 more starts. DFT relaxed 5 of the proposed structures.", "known_errors": ["Against 9 binding energies of H, O and small molecules on Ru, Rh and Ir, derived from measurements, the mean absolute error was 0.33 eV (29% of the mean size) in rev-vdW-DF2, 0.49 (43%) in r²SCAN+rVV10, 0.33 (29%) in optB88-vdW and 0.29 (25%) in RPBE. In rev-vdW-DF2, all of them were too strong. RPBE's error is mostly that of NH₃ and two alkanes, which it binds too weakly or not at all. In rev-vdW-DF2, 7 differences between them of over 0.2 eV (0.61 on average) were 25% off, and 100% had the right sign. So rev-vdW-DF2 missed our pass mark (0.2 eV and 25%, with differences under 50% off and 85% right in sign). Trends between faces are barely tested. No measured case had a halogen, a precursor or a large ligand, or was on Mo or a compound.", "A random 75 early fragments were searched again, about three times as hard and from another seed. In rev-vdW-DF2 that found a state over 0.1 eV lower (3% of a mean formation energy) in 6 of them, by at most 0.8 eV. The larger ones among them had had about 50 to 65 starts on PET-MAD, where later ones have 112."], "first_starts_that_became_something_else_on_PET-MAD": {"cyclo[CCHN(CH3)]*": 1}, "formation_energy_eV": {"reaction": "3 CH4(g) + NH3(g) → CH3N(C)CH* + 5.5 H2(g)", "rev-vdW-DF2": 3.49, "r²SCAN+rVV10": 3.86, "optB88-vdW": 3.52, "RPBE": 4.84, "range": "1.35 eV, 34% of their mean size (0.37 eV without RPBE)", "signs": "agree"}, "in_rev-vdW-DF2": {"bonded": "C to 3 Rh; C to 1 Rh", "bonds_to_the_slab_Å": {"C1–Rh(s)": [1.97, 1.97, 2.0], "C3–Rh(s)": [1.93]}, "own_bonds_Å": {"C1–N2": 1.43, "N2–C3": 1.35, "C3–H4": 1.1, "N2–C5": 1.46, "C5–H6": 1.1, "C5–H7": 1.1, "C5–H8": 1.1}, "bader_charge_e": -0.2, "bader_charges_e": {"C1": -0.01, "N2": -1.1, "C3": 0.38, "H4": 0.06, "C5": 0.33, "H6": 0.04, "H7": 0.05, "H8": 0.05}, "work_function_eV": {"clean": 5.43, "with_it": 4.26}, "d_band_centre_of_the_bonded_atoms_when_clean_eV": -1.77, "largest_move_of_a_slab_atom_Å": 0.32, "wavenumbers_cm-1": "56 113 165 173 292 334 354 505 619 675 762 889 971 1093 1103 1266 1294 1400 1419 1448 2951 2985 3019 3054", "poses_and_their_eV_above_it_on_the_structures_mesh": [["C to 3 Rh; C to 1 Rh", 0.0], ["C to 3 Rh; C to 1 Rh", 0.03], ["C to 3 Rh; C to 2 Rh", 0.04], ["C to 3 Rh; C to 2 Rh", 0.06]], "structure_Å": "C1 0.00 0.00 1.18; N2 0.69 0.43 2.35; C3 1.84 1.10 2.09; H4 2.37 1.44 3.00; C5 0.15 0.15 3.68; H6 0.83 0.55 4.44; H7 0.04 -0.94 3.81; H8 -0.84 0.62 3.77; Rh(s) -1.51 -0.86 0.19; Rh(s) 1.25 -0.93 -0.01; Rh(s) -0.20 1.56 -0.01; Rh(s) 2.51 1.46 0.32"}, "run_times": ["a search for a fragment's poses with the learned potential PET-MAD (72 atoms): 352 s on 16 vCPUs (AMD EPYC).", "relaxations with a learned potential, and not DFT (72 atoms): 19 s on one shared H100.", "rev-vdW-DF2 relaxation of a slab, 6 runs (64 to 72 atoms): 27 to 736 s each on 16 vCPUs (AMD EPYC, Intel Xeon).", "rev-vdW-DF2 single point on a slab, with a search for lower electronic states, 3 runs (64 to 72 atoms): 18 to 381 s each on 16 vCPUs (AMD EPYC, Intel Xeon).", "r²SCAN+rVV10 single point on a slab, with a search for lower electronic states, 2 runs (64 to 72 atoms): 101 to 207 s each on 16 vCPUs (AMD EPYC).", "optB88-vdW single point on a slab, with a search for lower electronic states, 2 runs (64 to 72 atoms): 40 to 60 s each on 16 vCPUs (AMD EPYC).", "RPBE single point on a slab, with a search for lower electronic states, 2 runs (64 to 72 atoms): 29 to 58 s each on 16 vCPUs (AMD EPYC, Intel Xeon).", "rev-vdW-DF2 force constants of an adsorbate by finite differences in the DFT code, 2 runs (72 atoms): 309 to 422 s each on 16 vCPUs (AMD EPYC)."]}